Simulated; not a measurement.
{"formula": "CHO", "space_group": "P-1", "property": "effective masses", "method": {"name": "r²SCAN+rVV10 without spin–orbit coupling or phonons, as the bare bands' conductivity masses, averaged over each edge's carriers at 300 K", "program": "The DFT code and BoltzTraP2 26.3.1"}, "notes": ["A carrier's mass is the harmonic mean over directions.", "The distance to the next band is the least at one k-point, among the states within 0.1 eV of the edge.", "Values are capped at 50 mₑ. A heavier mass is only rough, and the interpolation's noise can make it far too light.", "Coordinates of k are in the reciprocal axes of the conventional cell.", "The remaining notes are on the crystal's structure and ground state.", "In a crystal of molecules, the gap in r²SCAN+rVV10 was typically 35 to 45% narrower than by G₀W₀ in our tests."], "caution": "Some of these results are doubtful; see the notes after them.", "structure": {"cell": {"a": 5.584, "b": 5.993, "c": 8.981, "alpha": 71.59, "beta": 88.34, "gamma": 70.83}, "sites": [["C", "2i", 0.0213, 0.0621, 0.3378], ["C", "2i", 0.023, 0.1559, 0.1626], ["C", "2i", 0.1149, 0.0959, 0.5888], ["C", "2i", 0.1371, 0.1556, 0.4272], ["C", "2i", 0.2208, 0.2154, 0.6802], ["H", "2i", 0.2417, 0.2791, 0.371], ["H", "2i", 0.2278, 0.1685, -0.0082], ["H", "2i", 0.2937, 0.6143, 0.1407], ["H", "2i", 0.4655, 0.3785, 0.6844], ["H", "2i", 0.4332, 0.58, 0.8332], ["O", "2i", 0.1374, 0.2327, 0.8062], ["O", "2i", 0.1735, 0.7132, 0.9221], ["O", "2i", 0.2489, 0.0999, 0.1094], ["O", "2i", 0.3946, 0.3037, 0.6132], ["O", "2i", 0.4308, 0.5057, 0.2217]], "relaxed_in": "r²SCAN+rVV10", "starting_structure": "a measured one from the Crystallography Open Database"}, "values": {"electron_mass_mₑ": 4.0, "electron_masses_by_direction_mₑ": {"at 22° from b": 2.6, "at 8° from [01−1]": 4.0, "at 10° from the normal to the bc plane": 7.9}, "electron_density_of_states_mass_mₑ": 3.6, "effective_density_of_conduction_states_at_300_K_per_cm3": 1.7e+20, "conduction_bottom_at": "zone-boundary point k = (0.5, 0.5, 0)", "distance_to_the_next_conduction_band_eV": 1.11, "hole_mass_mₑ": 6.0, "hole_masses_by_direction_mₑ": {"at 2° from c": 2.1, "at 13° from the normal to the bc plane": "over 50", "at 21° from b": "over 50"}, "hole_density_of_states_mass_mₑ": 13, "effective_density_of_valence_states_at_300_K_per_cm3": 1.2e+21, "valence_top_at": "zone-boundary point k = (0.5, 0, −0.5)", "distance_to_the_next_valence_band_eV": 0.15}, "ground_state": {"method": "r²SCAN+rVV10", "program": "dft", "energy_above_hull_meV_per_atom": 108, "magnetic_order": "none"}, "notes_on_the_results": {"notes": ["Holes, whose edge lies at the zone-boundary point k = (0.5, 0, −0.5): 2.13 mₑ at 2° from c, 56 at 13° from the normal to the bc plane and 62 at 21° from b, with a harmonic mean of 5.96. Their density-of-states mass, with all bands and valleys, is 13.4 mₑ. At the edge's own wavevector, the next band lies 0.36 eV lower. Among the states within 0.1 eV of the edge, that vertical distance falls to about 0.15 eV.", "HSE06 puts the valence top at zone-boundary point k = (0.5, 0.5, 0.5), so the holes' masses may differ from these.", "The remaining notes are on the crystal's structure and ground state.", "Its volume ends 7% smaller and its cell's b ends 6% shorter than in the measured structure from which it began. The calculation leaves out thermal and zero-point expansion."], "on_the_method": {"known_error": "We have no test on crystals of molecules or on bands as narrow as its electrons' and holes', whose masses depend strongly on the functional, and whose real carriers often hop as small polarons."}}, "run_times": {"this_property": ["r²SCAN+rVV10 single point with band energies, 6 runs (30 atoms, 40 k-points): from 6 s (bands at 1 k-point) to 29 s (bands at 320 k-points) on 16 vCPUs (Intel Xeon), summing to 1.8 min.", "BoltzTraP2, band interpolation and Boltzmann transport (30 atoms, 5 bands, 634 irreducible k-points): 7 s on 4 vCPUs (Intel Xeon).", "Together these used 29 vCPU-minutes."]}}